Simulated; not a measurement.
{"step": "SiHOCH3* → CH3O* + SiH*", "face": "HfSi(210)", "about": "Part of a network of reactions for the thermal atomic layer deposition of HfSi on itself. The slab was cut from the crystal at rev-vdW-DF2's lattice (a = 6.878, b = 3.778, c = 5.234 Å), and is 6.0 Å thick, with its lowest 42% of atoms held and Si outermost. In rev-vdW-DF2 it had the lowest surface energy of 39 endings of 9 low-index faces that aren't polar, each in its smallest cell, at chemical potentials midway between those of the film's equilibria with its two neighbouring solids. In rev-vdW-DF2's tests of this slab with Cl, CO and an adatom, a finer k-mesh than the energies' moved an energy of adsorption by up to 0.004 eV (0.2%), a wider cell (where the site was the same) by 0.009 eV (0.5%), and more held layers by 0.07 eV (4.1%), where the percentages are of those energies' mean size.", "method": "Plane-wave PAW DFT in our DFT code. rev-vdW-DF2 made the structures and vibrations, from starts that learned potentials proposed, and r²SCAN+rVV10, optB88-vdW and RPBE are single points on those structures. optB88-vdW is close kin to rev-vdW-DF2, so their agreement shows little, and RPBE has no dispersion, so it binds large fragments too weakly. A star marks what is adsorbed. Each fragment is alone in its cell on a clean face, where a film that grows is crowded and rough. Energies are electronic, with no zero-point energy unless they say so. The slab is Hf24Si24, with its lowest 20 atoms held, in a cell of 1.07 nm² by 22.5 Å, with a dipole correction. Its k-mesh is 2×2 shifted for structures and 3×3 for energies, which are extrapolated from a Gaussian smearing of 0.2 eV. Each energy had a search for lower electronic states. rev-vdW-DF2's also tested for a magnet, and the other methods have spin only where it found one. Wavenumbers are with the slab held still, so by the reduced mass the stretch of a bond to one of its atoms is too low, by up to about half where that atom is much the lighter. Reactants and products are each at their lowest found, and apart, from runs that aren't among those timed here. Atoms count as bonded within 1.22 times the sum of their covalent radii plus 0.1 Å, and hollows of different stacking aren't told apart.", "search": "The learned potential PET-MAD began 18 scans and 40 guesses with the bonds half made, and refined the lowest, which it also tried at 24 other places. Another learned potential climbed from 32 copies of the lowest tops. DFT tried 4 of the lowest paths, and a lower one may exist. Moves between sites and conformers are taken to be faster than the step. One calculator jumped between all these structures, which is the likely cause of any warning on its trajectory's energy.", "known_errors": ["Against 15 barriers of small molecules on Ru, Rh, Ir and NiAl, derived from measurements (three are those of functionals that match molecular beams, one of them RPBE), the mean absolute error was 0.41 eV (46% of the mean size) in rev-vdW-DF2, 0.50 (55%) in r²SCAN+rVV10, 0.35 (39%) in optB88-vdW and 0.16 (18%) in RPBE. On average rev-vdW-DF2 put the 7 from the gas 0.56 eV (77%) too low, the 5 splittings on the surface 0.29 eV (31%) too low and the 3 recombinations 0.28 eV (22%) too high. In rev-vdW-DF2, 29 differences between them of over 0.2 eV (0.87 on average) were 58% off, and 86% had the right sign. So rev-vdW-DF2 missed our pass mark (0.2 eV and 25%, with differences under 50% off and 85% right in sign). RPBE met it. Trends between faces are barely tested. No measured case had a halogen, a precursor or a large ligand, or was on Mo or a silicide.", "A random 162 steps were searched again on PET-MAD alone, about three times as hard and from another seed. In rev-vdW-DF2 its top was over 0.1 eV lower (about 14% of a typical barrier) in 24, and that much higher in 11. Only 10 of the lower ones were converged saddles that lead to the products, and those were at most 0.5 eV lower.", "As a test of the program alone, VASP made r²SCAN+rVV10 single points on the same structures for 1099 steps of smaller fragments without spin. Its barriers differed from our DFT code's by a mean 0.004 eV (0.6% of their mean size), and by at most 0.03."], "outcome": "The top is a saddle that was converged on DFT's forces, with a negative curvature along its mode. DFT relaxations from its two sides gave the structures before and after it. Those could stop at 0.05 eV/Å, so either may be a shelf and no true minimum.", "top_above_the_reactants_eV": {"rev-vdW-DF2": 0.41, "r²SCAN+rVV10": 0.46, "optB88-vdW": 0.4, "RPBE": 0.3, "range": "0.16 eV, 41% of their mean size (0.06 eV without RPBE)"}, "reaction_energy_eV": {"rev-vdW-DF2": 0.12, "r²SCAN+rVV10": 0.23, "optB88-vdW": 0.09, "RPBE": -0.05, "range": "0.28 eV, 229% of their mean size (0.14 eV without RPBE)", "signs": "differ, but only by RPBE's"}, "rates": {"about": "By transition-state theory, at kT/h over the highest in free energy of the top and the two sides, with no tunnelling, diffusion or count of equivalent paths. Where two fragments meet, a constant is per site, and is to be multiplied by both coverages. The adsorbate's atoms vibrate harmonically on a rigid slab, with imaginary modes and those under 50 cm⁻¹ raised to that, which understates the entropy of what is loosely bound.", "°C": [200, 300, 400], "forward": {"rev-vdW-DF2_zero_point_change_to_the_top_eV": -0.04, "rev-vdW-DF2_prefactor_over_the_top_at_300_°C_per_s": "1.5e+13", "log10_rate_constant_per_s": {"rev-vdW-DF2": [9.2, 9.9, 10.5], "r²SCAN+rVV10": [8.6, 9.5, 10.0], "optB88-vdW": [9.2, 10.0, 10.5], "RPBE": [10.3, 10.9, 11.2], "range": [1.7, 1.4, 1.2], "range_without_RPBE": [0.6, 0.5, 0.5]}}, "backward": {"rev-vdW-DF2_zero_point_change_to_the_top_eV": 0.0, "rev-vdW-DF2_prefactor_over_the_top_at_300_°C_per_s": "1.4e+12", "log10_rate_constant_per_s": {"rev-vdW-DF2": [9.1, 9.7, 10.1], "r²SCAN+rVV10": [9.7, 10.1, 10.4], "optB88-vdW": [8.9, 9.4, 9.9], "RPBE": [8.4, 9.1, 9.6], "range": [1.3, 1.0, 0.8], "range_without_RPBE": [0.8, 0.7, 0.5]}}}, "in_rev-vdW-DF2": {"apart": {"SiHOCH3*": "O to 1 Hf; Si to 2 Hf and 1 Si", "CH3O*": "O to 1 Hf", "SiH*": "Si to 2 Hf and 1 Si; H to 1 Hf"}, "along_the_path": {"before": {"eV_against_the_top_on_the_structures_mesh": -0.32, "parting_O5–Si6_Å": 1.8, "bonded": "O to 1 Hf; Si to 2 Hf and 1 Si"}, "top": {"eV_against_the_top_on_the_structures_mesh": 0.0, "parting_O5–Si6_Å": 2.5, "bonded": "O to 1 Hf; Si to 2 Hf and 1 Si"}, "after": {"eV_against_the_top_on_the_structures_mesh": -0.02, "parting_O5–Si6_Å": 3.0, "bonded": "O to 1 Hf; Si to 3 Hf and 1 Si"}}, "at_the_top": {"bonds_to_the_slab_Å": {"O5–Hf(s)": [1.96], "Si6–Si(s)": [2.33], "Si6–Hf(s)": [2.55, 3.0]}, "own_bonds_Å": {"C1–H2": 1.1, "C1–H3": 1.1, "C1–H4": 1.1, "C1–O5": 1.41, "Si6–H7": 1.5}, "bader_charge_e": -0.72, "bader_charges_e": {"C1": 0.53, "H2": 0.01, "H3": 0.01, "H4": 0.02, "O5": -1.18, "Si6": 0.5, "H7": -0.61}, "work_function_eV": {"clean": 4.4, "with_it": 4.06}, "d_band_centre_of_the_bonded_atoms_when_clean_eV": 1.42, "largest_move_of_a_slab_atom_Å": 0.31, "wavenumbers_cm-1": "103i 32 105 119 158 163 228 310 396 454 605 1105 1136 1140 1420 1433 1438 2078 2893 2959 2965", "structure_Å": "C1 0.00 0.00 3.12; H2 0.19 -1.01 3.51; H3 -0.71 0.51 3.79; H4 0.95 0.56 3.10; O5 -0.54 -0.07 1.82; Si6 -2.66 -1.32 1.45; H7 -2.90 -0.84 2.85; Hf(s) -0.56 0.12 -0.13; Hf(s) -2.66 -2.42 -0.85; Si(s) -3.41 0.30 -0.04"}}, "run_times": ["a search for a fragment's poses with the learned potential PET-MAD (55 atoms): 267 s on 16 vCPUs (AMD EPYC).", "a search for a step's saddles with the learned potential PET-MAD (55 atoms): 294 s on 16 vCPUs (Intel Xeon).", "rev-vdW-DF2 search for a saddle and its ends in our DFT code, with the learned potential PET-MAD choosing the steps, 2 runs (55 atoms): 255 to 752 s each on 16 vCPUs (AMD EPYC).", "rev-vdW-DF2 relaxation of a slab in our DFT code (48 atoms): 69 s on 16 vCPUs (Intel Xeon).", "rev-vdW-DF2 single point on a slab in our DFT code, with a search for lower electronic states, 3 runs (48 to 55 atoms): 25 to 479 s each on 16 vCPUs (Intel Xeon).", "r²SCAN+rVV10 single point on a slab in our DFT code, with a search for lower electronic states, 2 runs (48 to 55 atoms): 90 to 198 s each on 16 vCPUs (AMD EPYC).", "optB88-vdW single point on a slab in our DFT code, with a search for lower electronic states, 2 runs (48 to 55 atoms): 50 to 63 s each on 16 vCPUs (AMD EPYC).", "RPBE single point on a slab in our DFT code, with a search for lower electronic states, 2 runs (48 to 55 atoms): 24 to 33 s each on 16 vCPUs (AMD EPYC).", "searches for saddles and their ends with a learned potential, and not DFT (55 atoms): 15 s on one shared H100.", "rev-vdW-DF2 force constants of an adsorbate by finite differences in our DFT code, 2 runs (55 atoms): 274 to 297 s each on 16 vCPUs (AMD EPYC)."]}